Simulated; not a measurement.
{"material": "amorphous Si₅₃Mg₃₁Sr₁₆ oxide", "nominal_atomic_percent": {"Mg": 12.25, "O": 60.47, "Si": 20.95, "Sr": 6.32}, "how_its_cells_were_made": "The learned potential PET-MAD-S 1.6 cooled 6 melts of about 100 atoms (starting temperature 3700 to 4400 K) at 82 to 97 K/ps, with its pressure corrected to DFT's, to 45% of their starting temperature, and then to 300 K in a few ps. VASP, in r²SCAN+rVV10 without spin, then relaxed each glass's atoms and volume at 0 K. Springs kept the hot anions from pairing. So fast a quench leaves more disorder than a real glass has, and the composition may really crystallise or unmix.", "cell": "Number 5 of 6. One cell's values scatter about the glass's.", "atoms_in_the_cell": {"Mg": 12, "O": 61, "Si": 21, "Sr": 7}, "structure": {"method": "A learned potential's quench, last relaxed in r²SCAN+rVV10 by our DFT code.", "cubic_cell_side_angstrom": 10.997, "positions_angstrom": {"Mg": [[1.04, 7.33, 9.82], [2.31, 9.2, 6.88], [2.4, 8.04, 4.25], [7.6, 2.43, 5.01], [5.76, 5.21, 8.89], [9.26, 10.91, 6.63], [2.2, 2.6, 0.41], [9.02, 0.32, 2.96], [0.61, 0.04, 1.46], [8.15, 2.84, 8.31], [5.11, 4.17, 4.02], [9.17, 5.65, 8.64]], "O": [[7.97, 1.49, 6.85], [1.61, 1.61, 4.36], [10.38, 8.43, 7.07], [9.69, 0.67, 1.04], [9.97, 3.79, 8.42], [1.55, 3.88, 9.59], [3.88, 8.35, 7.76], [10.91, 10.87, 3.31], [8.62, 3.13, 1.17], [9.63, 5.79, 3.43], [8.27, 7.41, 8.29], [1.37, 3.29, 2.16], [7.8, 1.8, 3.19], [5.12, 6.89, 9.72], [8.32, 10.43, 4.95], [0.15, 6.41, 8.3], [4.76, 1.67, 10.04], [9.23, 3.69, 5.01], [10.48, 5.89, 5.86], [5.57, 5.93, 7.01], [2.8, 8.21, 10.14], [10.71, 2.74, 10.77], [8.82, 10.04, 8.31], [0.69, 7.51, 3.11], [1.03, 6.59, 0.63], [1.85, 0.9, 10.39], [9.08, 5.98, 10.63], [0.51, 1.76, 8.35], [1.94, 4.3, 6.97], [3.08, 1.35, 8.05], [5.7, 2.16, 7.72], [3.73, 2.83, 3.62], [4.93, 6.12, 3.87], [6.23, 1.98, 1.08], [1.98, 10.05, 4.95], [7.88, 5.93, 5.56], [6.11, 10.6, 7.64], [10.07, 8.34, 9.95], [6.09, 4.06, 10.42], [4.3, 8.7, 4.34], [1.26, 9.27, 1.15], [3.99, 3.82, 8.63], [6.33, 3.83, 5.5], [8.43, 1.76, 9.89], [5.96, 7.79, 2.22], [5.78, 10.04, 0.82], [7.69, 8.4, 0.19], [2.77, 6.1, 8.86], [9.63, 7.63, 1.58], [1.59, 7.51, 6.07], [2.51, 0.99, 2.01], [9.36, 8.23, 4.19], [7.52, 4.6, 7.85], [3.89, 3.48, 0.72], [5.93, 1.04, 5.3], [6.74, 8.19, 4.62], [7.76, 9.62, 2.6], [3.03, 7.58, 2.22], [10.88, 0.56, 5.88], [6.47, 4.11, 2.57], [1.51, 10.23, 8.26]], "Si": [[1.56, 7.76, 1.61], [9.09, 7.52, 0.04], [3.74, 7.45, 9.08], [1.72, 0.7, 8.78], [7.24, 2.83, 2.07], [0.24, 7.01, 6.79], [9.39, 8.56, 8.39], [0.8, 0.16, 4.64], [0.16, 3.08, 9.22], [2.34, 2.31, 3.02], [2.53, 4.59, 8.37], [5.26, 2.89, 0.11], [4.34, 2.22, 8.55], [9.29, 1.98, 0.2], [6.77, 5.05, 6.43], [8.0, 9.1, 4.18], [9.25, 5.29, 4.98], [6.76, 8.97, 1.43], [5.37, 7.63, 3.79], [10.08, 7.34, 3.09], [6.38, 0.93, 6.82]], "Sr": [[7.06, 10.82, 9.86], [10.58, 4.76, 1.33], [4.18, 0.21, 4.06], [3.41, 10.18, 0.31], [6.2, 8.23, 7.13], [0.33, 2.99, 6.02], [4.67, 5.85, 1.14]]}}, "density": {"method": "The volume that VASP's r²SCAN+rVV10 gave after the learned potential's quench.", "known_error": "It was 4% from the measured density (root mean square) in 45 oxide glasses and dense films.", "g_per_cm3": 3.09}, "thermal_conductivity": {"method": "Calculated by the harmonic theory of Allen and Feldman, in r²SCAN+rVV10 without spin, by our plane-wave PAW DFT code. That relaxed the cell's atoms again at its volume, to 0.003 eV/Å, and found its force constants by perturbation theory, at 500 eV and Γ. They were interpolated to 4×4×4 wavevectors, with the long-ranged forces of the Born charges. A mode's diffusivity sums its couplings to the others by the heat flux, and we gave that sum's delta function a Gaussian's standard deviation of 1.3 meV, which is four spacings of the lower half of the modes. The modes have Bose–Einstein statistics, and the structure is frozen at every temperature. Anharmonicity, the long free paths of sound waves, any electrons' heat and a film's interfaces are left out.", "known_error": "It usually reads low, and it failed its check on films. For about 55 bulk oxide glasses at room temperature, it gave a median 0.8 of the measured value, and 0.65 to 1.1 for eight in ten. About a quarter of those were measured as diffusivities, which we multiplied by our own heat capacities. For 19 oxide and nitride films the median was 0.8 too, but that range was 0.5 to 1.6, and it predicted the changes between one laboratory's films no better than assuming none. In–Zn and In–Ga–Zn oxides read 0.45 to 0.75, and no oxide of Hf or Zr could be checked. Other temperatures are nearly unchecked, and the cold values can be much lower still, as Si₃N₄'s was at 100 K.", "at_300_k_w_per_m_k": 0.819, "along_x_y_and_z_at_300_k_w_per_m_k": [0.838, 0.741, 0.877], "by_temperature_w_per_m_k": {"100 K": 0.422, "150 K": 0.583, "200 K": 0.691, "250 K": 0.765, "300 K": 0.819, "400 K": 0.889, "500 K": 0.932, "600 K": 0.959}}, "dielectric_response": {"method": "Perturbation theory in r²SCAN+rVV10 by our DFT code, on a shifted 2×2×2 mesh, with the ions' part from the harmonic modes at Γ. One soft mode can dominate that part in a cell.", "known_error": "These weren't themselves checked against measurements. In 356 oxide cells both constants were a median 2% above those of a method in VASP, whose static constant erred by about 25% against measured oxides. That one was 1.6 to 1.8 times too high for five of nine films with much La or Zr, and only 0.4 to 0.6 of the four highest measured constants, those of Nb₂O₅, SrTa₂O₆, LaLuO₃ and a bismuth borate.", "electronic_dielectric_constant": 2.58, "static_dielectric_constant": 7.94, "mean_born_charges_e": {"Mg": 2.04, "O": -1.72, "Si": 3.03, "Sr": 2.44}}, "run_times": ["r²SCAN+rVV10 relaxation, perturbation theory with a field and Allen–Feldman sums in our DFT code (101 atoms): 514 s on 16 vCPUs (AMD EPYC)."]}